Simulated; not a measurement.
{"molecule": "NbO(NH2)2", "what": "The cross section and rate for the ionisation of diamidooxoniobium by electrons, with its polarisability, in the gas", "formula": "H4N2NbO", "ligands": {"NH2": "amido"}, "about": "Each species is calculated as one molecule in vacuum, in its lowest form found. Molecules are chosen to fill series, and some have never been made.", "series": ["The ions of MO(NH2)2, in the gas", "The ions of Nb(O)X2, in the gas", "The ions of NbO(NH2)ₙ, in the gas"], "method": {"structure": "The lowest form found of the neutral, a doublet, from starts that the learned potential OrbMol-v2 proposed. It was relaxed in ωB97X-D3(BJ), in PySCF.", "cross_section": "The binary-encounter-Bethe (BEB) model of Kim and Rudd (Phys. Rev. A 50, 3954), a formula with no fitted constant, on the binding and kinetic energies of Hartree–Fock orbitals from PySCF 2.15.1. Those are in def2-TZVP. The level with the largest share (99%) of the orbital that ωB97X-D3(BJ)'s ion lacks is moved to ωB97M-V's vertical ionisation energy, as is any that lies above that, and the others keep Hartree–Fock's energies, which are often too deep. The rates depend strongly on those levels, so they're rougher than the peak. It's the total over all the ions that a collision gives, but leaves out excitation followed by autoionisation. Orbitals of like energies are listed together. Atoms beyond Ne have that basis uncontracted, and SBKJC core potentials, after Huo and Kim (Chem. Phys. Lett. 319, 576). Ionisation from those cores is left out.", "on_G₀W₀'s_levels": "The same sum, on ωB97X-D3(BJ)'s orbitals in that basis, with their binding energies from PySCF's G₀W₀ (density-fitted, by analytic continuation), and with no level moved. Each estimates a band of the photoelectron spectrum, without spin–orbit coupling, though beyond about 20 eV a real band often breaks up into satellites. Levels that DFT puts deeper than 40 eV only keep DFT's energies, and are marked so. A level's make-up is Löwdin's, in the free atoms' orbitals. Each spin has levels of its own, which only roughly stand for the ion's multiplets.", "dipole_and_polarisability": "ωB97M-V without its VV10 term, in PySCF, with all electrons in x2c-TZVPPall and diffuse functions. The polarisability is the electronic part alone, from the dipole in small static fields."}, "checks_against_measurements": ["On 1 measured peak cross section of a transition metal's compound, BEB on Hartree–Fock's levels is off by 0.30 Å² (2.0%), but that is too few to judge. BEB on G₀W₀'s levels is off by 9.7%.", "The rates, and the cross sections away from the peak, aren't checked.", "On 23 measured first photoelectron bands of transition metals' compounds (mostly closed shells), G₀W₀ is off by a mean of 0.25 eV (2.6%) and at most 0.7 eV, which passes the limit of 5% that was set beforehand. Their deeper levels aren't checked.", "On 16 measured polarisabilities (of hydrides, halides, three metallocenes and OsO4), ωB97M-V is off by a mean of 0.31 Å³ (3.6%), which passes the limit of 6% that was set beforehand, as do its trends. It had no case like this one, so this counts as unchecked."], "vertical_ionisation_energy_eV": {"ωB97M-V": 7.32, "PBE0-D3(BJ)": 7.31, "r²SCAN-D4": 7.24, "B2GP-PLYP-D3(BJ)": 7.17, "CCSD(T)": 7.29}, "Hartree–Fock_orbitals_[binding_eV,kinetic_eV,electrons]": [[9.0, 37.0, 1, "moved to the ionisation energy"], [10.7, 37.6, 1], [11.3, 38.2, 2], [11.8, 38.5, 1], [12.2, 53.9, 1], [12.6, 49.1, 1], [12.6, 55.6, 1], [13.3, 54.3, 1], [13.4, 64.4, 2], [15.2, 45.8, 2], [15.6, 42.4, 2], [17.8, 35.1, 4], [30.2, 51.6, 4], [31.8, 79.9, 2], [45.3, 46.9, 1], [46.3, 44.9, 1], [47.9, 45.2, 4], [76.3, 30.9, 2], [423.0, 601.9, 4], [558.5, 794.6, 2]], "BEB_cross_section_Å²": {"8 eV": 0.0839, "10 eV": 0.34, "12 eV": 0.698, "15 eV": 1.83, "20 eV": 4.08, "30 eV": 7.28, "50 eV": 10.0, "70 eV": 10.8, "100 eV": 10.7, "200 eV": 8.82, "500 eV": 5.33, "1000 eV": 3.27}, "its_peak": {"eV": 81, "Å²": 10.9}, "BEB_rate_coefficient_for_Maxwellian_electrons_m³_per_s": {"kT = 2 eV": {"value": 4.7e-16, "with_the_methods'_highest_and_lowest_ionisation_energies": [4.7e-16, 5e-16]}, "kT = 3 eV": {"value": 2.8e-15, "with_the_methods'_highest_and_lowest_ionisation_energies": [2.8e-15, 3e-15]}, "kT = 5 eV": {"value": 1.6e-14, "with_the_methods'_highest_and_lowest_ionisation_energies": [1.6e-14, 1.6e-14]}, "kT = 10 eV": {"value": 7.6e-14, "with_the_methods'_highest_and_lowest_ionisation_energies": [7.6e-14, 7.7e-14]}}, "on_G₀W₀'s_levels": {"G₀W₀_levels_[binding_eV,kinetic_eV,electrons,make-up]": [[7.3, 34.6, 1, "66% Nb 4d, 24% Nb 5s"], [10.0, 40.3, 2, "90% N 2p"], [10.6, 38.9, 2, "78% N 2p, 22% Nb 4d"], [11.1, 56.3, 2, "68% O 2p, 22% N 2p"], [11.8, 53.5, 2, "70% O 2p, 26% Nb 4d"], [11.8, 65.6, 2, "71% O 2p"], [13.6, 47.3, 2, "52% N 2p, 22% Nb 4d"], [14.0, 43.5, 2, "70% N 2p"], [16.6, 35.9, 4, "64% N 2p, 30% H 1s"], [26.1, 53.6, 4, "58% N 2s, 28% H 1s"], [26.5, 79.5, 2, "71% O 2s"], [41.2, 45.5, 2, "97% Nb 4p", "DFT's"], [42.3, 45.0, 4, "94% Nb 4p", "DFT's"], [66.9, 31.0, 2, "96% Nb 4s", "DFT's"], [391.8, 601.4, 4, "100% N 1s", "DFT's"], [522.3, 793.9, 2, "100% O 1s", "DFT's"]], "BEB_cross_section_Å²": {"8 eV": 0.0857, "10 eV": 0.354, "12 eV": 1.05, "15 eV": 2.67, "20 eV": 5.35, "30 eV": 8.89, "50 eV": 11.8, "70 eV": 12.6, "100 eV": 12.4, "200 eV": 10.0, "500 eV": 6.02, "1000 eV": 3.68}, "its_peak": {"eV": 77, "Å²": 12.6}, "BEB_rate_coefficient_for_Maxwellian_electrons_m³_per_s": {"kT = 2 eV": 6.1e-16, "kT = 3 eV": 3.8e-15, "kT = 5 eV": 2.1e-14, "kT = 10 eV": 9.5e-14}, "agreement": "Its first level, at 7.34 eV, is within 1% of ωB97M-V's vertical ionisation energy. Its peak is 16% above that on Hartree–Fock's levels, and its rate at kT = 3 eV is 35% above theirs."}, "in_ωB97M-V": {"dipole_moment_D": 3.76, "mean_polarisability_Å³": 9.93}, "atoms_in_ωB97X-D3(BJ)_Å": "Nb 0.000 0.000 0.000; O -0.320 -1.430 -0.853; N 1.723 0.906 -0.420; H 2.089 1.761 -0.023; H 2.388 0.555 -1.098; N -1.395 0.575 1.299; H -1.391 1.390 1.897; H -2.253 0.062 1.458", "run_times": ["ωB97X-D3(BJ) relaxations of a neutral species, with its vibrations, and its single points in four functionals and with spin–orbit coupling, and its ions at that structure, its Hartree–Fock orbitals and its dipole in small fields, in PySCF (8 atoms): 784 s on 4 vCPUs (AMD EPYC).", "ωB97X-D3(BJ) single points of a neutral and its cation, with the neutral's Hartree–Fock orbitals and G0W0 levels, in PySCF (8 atoms): 56 s on 4 vCPUs (AMD EPYC)."]}